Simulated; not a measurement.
{"formula": "Sc8In", "space_group": "I4/mmm", "property": "altermagnetism and spin splitting", "method": {"name": "r²SCAN", "program": "dft", "known_error": "Its classing of a given order agreed with a second analysis for all 137 antiferromagnets in our tests, so it is as sure as the calculated order and structure."}, "caution": "The crystal's structure or ground state is in some doubt; see the notes after the results.", "values": {"is_altermagnet": false, "largest_spin_moment_within_a_sphere_μB": 0.41, "best_other_order_less_best_altermagnet_meV_per_magnetic_atom": -12}, "structure": {"cell": {"a": 9.921, "c": 4.461}, "sites": [["Sc", "8h", 0.338, 0.338, 0], ["Sc", "8i", 0.3333, 0, 0], ["In", "2a", 0, 0, 0]], "relaxed_in": "r²SCAN", "starting_structure": "a calculated one from the Alexandria database"}, "ground_state": {"method": "r²SCAN", "program": "dft", "energy_above_hull_meV_per_atom": 73, "magnetic_order": "antiferromagnetic", "kind_of_order_is_decided_in_this_method": false}, "notes_on_the_results": {"notes": ["In the calculated order, spins are parallel out to 3.21 Å, and opposed in half of the Sc1–Sc2 pairs at 3.23 Å and in half of the Sc2–Sc2 pairs at 3.23 Å. An element's sites are numbered as they come in the structure. The real crystal's pattern can be another.", "It isn't an altermagnet, since a translation takes one spin's atoms to the other's, which makes the two spins' bands the same at every k-point. Of the orders that were searched, the best altermagnet lies 12 meV per Sc higher. That compares the best order of each sort on the structure and k-points of the search's rougher runs, and so leaves out what each gains by relaxing.", "The remaining notes are on the crystal's structure and ground state.", "The magnetic order is undecided, since the lowest states are too close to rank with confidence. DFT often gives a metal weak moments that the real one lacks, so this one's may not be real.", "In its magnetic order, a distortion shifts atoms by up to 0.03 Å, which is averaged out in the structure that is given."]}}